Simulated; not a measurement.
{"formula": "Pb6As2PI3", "space_group": "C2/m", "property": "Bader charges", "method": {"name": "r²SCAN+rVV10, with Bader's analysis of the density", "program": "our DFT code", "known_error": "In our tests on over 100 crystals, our DFT code's and VASP's mean charges of an element differed by 0.01 e in the median, and by about 0.3 e at most, in perchlorates, where our DFT code's match a calculation with all the electrons."}, "notes": ["A Bader charge is not an oxidation state: in a salt it's usually smaller, and in an alloy it also counts how the atoms share the space.", "Our own script averages the atoms' charges, and gives any maximum of the density on a bond between two like atoms of a non-metal or metalloid to those atoms.", "Electrons between the atoms, as in an electride, count as an atom's unless the density has a maximum there.", "The values leave out spin–orbit coupling."], "structure": {"cell": {"a": 7.563, "b": 13.109, "c": 8.183, "beta": 107.98}, "sites": [["Pb", "4i", 0.2614, 0, 0.8032], ["Pb", "8j", 0.2288, 0.1635, 0.1961], ["As", "4g", 0, 0.3335, 0], ["P", "2a", 0, 0, 0], ["I", "2d", 0, 0.5, 0.5], ["I", "4h", 0, 0.1685, 0.5]], "relaxed_in": "r²SCAN+rVV10", "starting_structure": "a calculated one from the Alexandria database"}, "values": {"mean_charges_e": {"Pb": 0.78, "As": -0.96, "P": -1.07, "I": -0.56}, "mean_basin_volumes_Å3": {"Pb": 27.7, "As": 30.8, "P": 28.5, "I": 43.2}}, "ground_state": {"method": "r²SCAN+rVV10", "program": "our DFT code", "energy_above_hull_meV_per_atom": 0, "magnetic_order": "none"}, "notes_on_the_results": {"notes": ["The remaining notes are on the crystal's structure and ground state.", "Spin–orbit coupling takes the ground state's density of states at the Fermi level from 0.03 to 0.06 per eV per atom."]}, "run_times": {"this_property": ["Our DFT code, r²SCAN+rVV10 single point with Bader charges (12 atoms, 240 k-points): 28 s on 16 vCPUs (Intel Xeon)."]}}